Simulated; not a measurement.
{"formula": "Ba3BiSn2O9", "space_group": "P-3m1", "property": "optical response and colour of a metal", "method": {"name": "r²SCAN", "program": "dft", "known_error": "In our tests on 21 metals, its reflectance near 633 nm missed the measured one by 4 percentage points in the median, but by 19 to 28 in copper, TiN and AuAl₂, and in an earlier test by 38 in VN."}, "notes": ["The spectrum is that of independent particles, without local fields or spin–orbit coupling. The free electrons' damping isn't calculated, but taken as 0.1 eV. The transitions between bands are smeared by 0.1 eV, and their lifetimes, which would smooth peaks and dips, are left out.", "A reflectance is a flat surface's at normal incidence, and the colour is that of its mirror reflection in daylight. They and ε are means over polarisations. The film is free-standing and has that mean ε, and the sunlight is AM1.5G. The sphere is far smaller than the wavelength, and a value for a range is a mean over photon energy.", "The lowest plasmon is taken as the first energy at which ε₁ rises through zero with an ε₂ under 2, or under 5 if that zero is sharp. The strongest peak of energy loss can lie far higher."], "caution": "The crystal's structure or ground state is in some doubt; see the notes after the results.", "values": {"unscreened_plasma_energy_of_free_electrons_eV": 2.21, "least_unscreened_plasma_energy_over_polarisations_eV": 1.25, "polarisation_of_plasmon_and_onset": "across c", "lowest_plasmon_eV": 1.18, "interband_onset_eV": 2.28, "width_of_clear_window_above_plasmon_eV": 1.1, "reflectance_percent": {"450 nm": 17, "550 nm": 16, "633 nm": 13, "650 nm": 12}, "permittivity_at_633_nm": {"ε1": 4.5, "ε2": 0.12}, "interband_ε2": {"0.5 eV": 0.0, "0.75 eV": 0.0, "1 eV": 0.0, "1.25 eV": 0.0, "1.5 eV": 0.0, "2 eV": 0.11, "3 eV": 2.6, "5 eV": 1.3}, "colour_CIELAB": {"L*": 45, "a*": -1, "b*": -3, "C*": 3}, "sunlight_absorbed_by_an_opaque_piece_percent": 79, "daylight_through_a_10_nm_film_percent": 86, "width_of_hyperbolic_range_eV": 0.53, "absorption_of_a_small_sphere_in_water_um2_per_um3": {"400 to 700 nm": 4.3, "700 to 1350 nm": 5.0}, "mean_interband_ε2_from_800_to_2500_nm": 0.0}, "structure": {"cell": {"a": 5.958, "c": 7.307}, "sites": [["Ba", "1a", 0, 0, 0], ["Ba", "2d", "1/3", "2/3", 0.3334], ["Bi", "1b", 0, 0, 0.5], ["Sn", "2d", "1/3", "2/3", 0.8413], ["O", "3e", 0.5, 0, 0], ["O", "6i", 0.1723, 0.8277, 0.6735]], "relaxed_in": "r²SCAN", "starting_structure": "a calculated one from the Alexandria database"}, "ground_state": {"method": "r²SCAN", "program": "dft", "energy_above_hull_meV_per_atom": 23, "magnetic_order": "none"}, "notes_on_the_results": {"notes": ["The free electrons' plasma energy is 2.21 eV (2.6 across c and 1.2 along c). The plasmon is given for light polarised across c, where the crystal conducts best. With the transitions between bands, the lowest plasmon lies at 1.18 eV, where that polarisation's ε₁ rises through zero and ε₂, with the free electrons' part, is 0.40. By axis, the lowest plasmons are: 1.18 eV across c and 0.54 eV along c.", "Up to 8 eV, the mean ε₂ of the transitions between bands has local peaks of 2.7 at 3.0 eV and 4.9 at 7.7 eV. For light polarised across c, the ε₂ of the transitions between bands first reaches 1 at 2.28 eV. It stays under 1 from the plasmon up to 2.28 eV, which is a clear window of 1.10 eV.", "At 633 nm, depending on the polarisation, it reflects 10% across c and 18% along c, a contrast of 8 points.", "Between 0.5 and 5 eV, a small sphere of it in water absorbs with its most prominent peak at 0.90 eV, where its cross-section for each volume is 70 μm² per μm³ and ε is −3.4 + 0.89i for the polarisation that absorbs most. The sphere's plasmon needs ε₁ near −3.5 and a small ε₂.", "From 0.59 eV to 1.12 eV the crystal is hyperbolic: ε₁ is negative for one polarisation and positive for another, and in both larger in size than ε₂. The loss matters least at 0.70 eV, where ε is −8.5 + 1.9i across c and 2.1 + 0.45i along c. Its lower end is set by the positive ε₁, and just beyond it ε is 0.72 + 0.78i along c. Its upper end is set by the negative ε₁, and just beyond it ε is −0.39 + 0.45i across c.", "The remaining notes are on the crystal's structure and ground state.", "The ground state's Fermi level lies about 0.7 eV below a gap of about 1.1 eV, with 1 hole between them for every 15 atoms.", "By the formula's charges, its Bi has a partly filled s shell, so in the real crystal those ions may split into two valences and open a gap. In our tests BaBiO₃, SrBiO₃ and BiO₂ were metals with one Bi site, but had gaps in lower forms with two."]}, "run_times": {"this_property": ["r²SCAN single point with independent-particle optics (15 atoms, 288 k-points, 148 bands, k·p interpolation between the k-points): 1.7 min on 4 vCPUs (AMD EPYC)."]}}